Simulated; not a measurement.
{"series": "Na at the interfaces of Cu (fcc)", "what_changes": "the other material or the faces that meet", "about": "These values are gathered from the members' own records, and the series may have further members that aren't given here. A pair of members is compared in the methods that have both. The methods disagree on it if two put it in opposite orders, each by more than any stated margin, and it's otherwise too close to tell if one is within that margin. Signs are counted likewise. A percentage is null where the mean size is within the margin. Agreement between methods doesn't show that they're right.", "quantities": [{"quantity": "segregation energy, in eV: the guest's lowest form at the interface less its lowest in the bulk, so negative where it's bound", "methods_and_checks": ["r²SCAN relaxations, from a learned potential's search, with the other methods as single points on those structures, scaled to their own lattices. They're at 0 K, with one guest in a small periodic cell. In our tests on 6 cases at interfaces, twice the area moved the lowest segregation energy by 0.04 eV on average (8% of the mean size, and at most 0.11 eV), and the change in the work of separation by 0.07 eV on average (8% of the mean size, and at most 0.18 eV). Harder searches on other potentials found a form over 0.05 eV lower, in the bulk or at the interface, in none of 20 random cases, and on the faces in 4 of 20. None of those tests had a compound wire or SiO2. Too few measurements could be compared to pass or fail our segregation energies at interfaces. Against the only one, a loosely measured enthalpy at Al's interface with Al₂O₃, r²SCAN bound the guest too weakly, by 57% of the measured size."], "members": [{"member": "coincidence interface of Cu(111) with N-terminated TiN(111)", "note": "In its lowest form at the interface the two sides have sheared by 0.4 Å, which one atom couldn't do to a wide interface, so its energy depends on the cell's coverage.", "r²SCAN": -1.25, "PBEsol": -1.09, "RPBE": -1.3}, {"member": "coincidence interface of Cu(111) with β-Si3N4(0001)", "r²SCAN": -1.37, "PBEsol": -1.25, "RPBE": -1.35}, {"member": "coincidence interface of Cu(111) with Ru(0001)", "r²SCAN": -0.26, "PBEsol": -0.21, "RPBE": -0.22}, {"member": "coincidence interface of Cu(111) with bcc Ta(110)", "r²SCAN": -0.23, "PBEsol": -0.25, "RPBE": -0.33}], "agreement": {"margin": 0.05, "all methods": {"on_each_member's_sign": {"agree": 4, "disagree": 0}, "on_each_pair's_order": {"agree": 4, "disagree": 0, "too_close_to_tell": 2}}, "PBEsol against r²SCAN": {"on_each_member's_sign": {"agree": 4, "disagree": 0}, "on_each_pair's_order": {"agree": 5, "disagree": 0, "too_close_to_tell": 1}, "mean_difference": 0.0775, "mean_absolute_difference_as_percent_of_the_mean_size": 11.3, "mean_absolute_difference_in_changes_between_members_as_percent_of_their_mean_size": 13.8}, "RPBE against r²SCAN": {"on_each_member's_sign": {"agree": 4, "disagree": 0}, "on_each_pair's_order": {"agree": 4, "disagree": 0, "too_close_to_tell": 2}, "mean_difference": -0.0225, "mean_absolute_difference_as_percent_of_the_mean_size": 6.8, "mean_absolute_difference_in_changes_between_members_as_percent_of_their_mean_size": 11.1}}}, {"quantity": "change in the ideal work of separation, in eV for each guest, when the interface is parted into two free faces, with the guest on the face of the wire", "methods_and_checks": ["r²SCAN relaxations, from a learned potential's search, with the other methods as single points on those structures, scaled to their own lattices. They're at 0 K, with one guest in a small periodic cell. In our tests on 6 cases at interfaces, twice the area moved the lowest segregation energy by 0.04 eV on average (8% of the mean size, and at most 0.11 eV), and the change in the work of separation by 0.07 eV on average (8% of the mean size, and at most 0.18 eV). Harder searches on other potentials found a form over 0.05 eV lower, in the bulk or at the interface, in none of 20 random cases, and on the faces in 4 of 20. None of those tests had a compound wire or SiO2. This sort missed its lab check, of the sign of a guest's effect on adhesion. With the guest in the lowest form that counted on either face, r²SCAN (in some cases r²SCAN+rVV10) had the right sign in 12 of 13 cases where it lowers a measured adhesion, and in 6 of 11 where it raises one (3 of 11 before we found values on oxides' faces unsound, and stopped counting them). With the guest kept on the wire's face those were 9 of 13 and 9 of 11. Most of the measurements are loose, and a bare face can be far more reactive than a real one."], "members": [{"member": "coincidence interface of Cu(111) with N-terminated TiN(111)", "note": "In its lowest form at the interface the two sides have sheared by 0.4 Å, which one atom couldn't do to a wide interface, so its energy depends on the cell's coverage. ", "r²SCAN": -1.34, "PBEsol": -1.59, "RPBE": -0.84}, {"member": "coincidence interface of Cu(111) with β-Si3N4(0001)", "note": "In r²SCAN, on the faces, the final single point has forces of up to 0.37 eV/Å, so the form may lie somewhat lower. The clean Cu parts more easily within itself, so this isn't where the joint would break, and its own atoms may also gain by staying on the other face. So its faces are metastable, and the value of a guest that disturbs them is unsure by up to about 0.7 eV. The bare Si3N4 is rough and soft. ", "r²SCAN": -1.59, "PBEsol": -1.83, "RPBE": -1.13}, {"member": "coincidence interface of Cu(111) with Ru(0001)", "note": "The clean Cu parts more easily within itself, so this isn't where the joint would break, and its own atoms may also gain by staying on the other face.", "r²SCAN": -2.35, "PBEsol": -2.49, "RPBE": -1.93}, {"member": "coincidence interface of Cu(111) with bcc Ta(110)", "note": "The clean Cu parts more easily within itself, so this isn't where the joint would break, and its own atoms may also gain by staying on the other face.", "r²SCAN": -2.38, "PBEsol": -2.46, "RPBE": -1.83}], "agreement": {"margin": 0.05, "all methods": {"on_each_member's_sign": {"agree": 4, "disagree": 0}, "on_each_pair's_order": {"agree": 5, "disagree": 0, "too_close_to_tell": 1}}, "PBEsol against r²SCAN": {"on_each_member's_sign": {"agree": 4, "disagree": 0}, "on_each_pair's_order": {"agree": 5, "disagree": 0, "too_close_to_tell": 1}, "mean_difference": -0.178, "mean_absolute_difference_as_percent_of_the_mean_size": 9.3, "mean_absolute_difference_in_changes_between_members_as_percent_of_their_mean_size": 15.7}, "RPBE against r²SCAN": {"on_each_member's_sign": {"agree": 4, "disagree": 0}, "on_each_pair's_order": {"agree": 5, "disagree": 0, "too_close_to_tell": 1}, "mean_difference": 0.483, "mean_absolute_difference_as_percent_of_the_mean_size": 25.2, "mean_absolute_difference_in_changes_between_members_as_percent_of_their_mean_size": 11.1}}}, {"quantity": "change in the ideal work of separation, in eV for each guest, when the interface is parted into two free faces, with the guest on the face of the other material", "methods_and_checks": ["r²SCAN relaxations, from a learned potential's search, with the other methods as single points on those structures, scaled to their own lattices. They're at 0 K, with one guest in a small periodic cell. In our tests on 6 cases at interfaces, twice the area moved the lowest segregation energy by 0.04 eV on average (8% of the mean size, and at most 0.11 eV), and the change in the work of separation by 0.07 eV on average (8% of the mean size, and at most 0.18 eV). Harder searches on other potentials found a form over 0.05 eV lower, in the bulk or at the interface, in none of 20 random cases, and on the faces in 4 of 20. None of those tests had a compound wire or SiO2. This sort missed its lab check, of the sign of a guest's effect on adhesion. With the guest in the lowest form that counted on either face, r²SCAN (in some cases r²SCAN+rVV10) had the right sign in 12 of 13 cases where it lowers a measured adhesion, and in 6 of 11 where it raises one (3 of 11 before we found values on oxides' faces unsound, and stopped counting them). With the guest kept on the wire's face those were 9 of 13 and 9 of 11. Most of the measurements are loose, and a bare face can be far more reactive than a real one."], "members": [{"member": "coincidence interface of Cu(111) with N-terminated TiN(111)", "note": "In its lowest form at the interface the two sides have sheared by 0.4 Å, which one atom couldn't do to a wide interface, so its energy depends on the cell's coverage. ", "r²SCAN": -3.26, "RPBE": -2.4}, {"member": "coincidence interface of Cu(111) with β-Si3N4(0001)", "note": "In r²SCAN, on the faces, the final single point has forces of up to 0.37 eV/Å, so the form may lie somewhat lower. The clean Cu parts more easily within itself, so this isn't where the joint would break, and its own atoms may also gain by staying on the other face. So its faces are metastable, and the value of a guest that disturbs them is unsure by up to about 0.7 eV. The bare Si3N4 is rough and soft. ", "r²SCAN": -2.23, "PBEsol": -2.23, "RPBE": -1.65}, {"member": "coincidence interface of Cu(111) with Ru(0001)", "note": "The clean Cu parts more easily within itself, so this isn't where the joint would break, and its own atoms may also gain by staying on the other face.", "r²SCAN": -2.58, "PBEsol": -2.74, "RPBE": -2.19}, {"member": "coincidence interface of Cu(111) with bcc Ta(110)", "note": "The clean Cu parts more easily within itself, so this isn't where the joint would break, and its own atoms may also gain by staying on the other face.", "r²SCAN": -2.47, "PBEsol": -2.47}]}]}